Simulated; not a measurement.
{"formula": "InAlO3", "space_group": "P6_3/mmc", "property": "self-trapping of a carrier as a small polaron", "of": {"carrier": "electron"}, "method": {"name": "r²SCAN supercell at one k-point, searched from several distortions in PBEsol, with the carrier's self-interaction avoided by taking its energy from an orbital of the distorted, neutral cell and its forces from a run with a twentieth of it", "program": "VASP 6.6.1, with our DFT code for the permittivities", "known_error": "In 34 cases in oxides and halides, of which only three were free holes, it agreed with measurement on whether a carrier traps itself."}, "notes": ["A starting distortion around a single atom was calculated for In, and for no other element.", "The remaining notes are on the crystal's structure and ground state.", "The gap in r²SCAN is typically 20 to 30% too narrow, by our tests."], "structure": {"cell": {"a": 3.251, "c": 11.871}, "sites": [["In", "2a", 0, 0, 0], ["Al", "2c", "1/3", "2/3", 0.25], ["O", "2b", 0, 0, 0.25], ["O", "4f", "1/3", "2/3", 0.0917]], "relaxed_in": "r²SCAN", "starting_structure": "a calculated one from the Materials Project"}, "values": {"trapping_energy_eV": 0.0}, "ground_state": {"method": "r²SCAN", "program": "our DFT code", "energy_above_hull_meV_per_atom": 32, "magnetic_order": "none"}, "notes_on_the_results": {"notes": ["The supercell has 90 atoms, and its images lie 9.8 Å apart. In that cell, at one mean-value k-point, away from Γ, VASP relaxed two starting distortions with PBEsol, in which none bound the electron, and then the likeliest of them with r²SCAN. In r²SCAN, at that k-point, the undistorted cell's lowest empty orbital is 53% on O, 39% on In and 9% on Al, counting only what lies within spheres about the atoms, which would miss much of it if it is s-like.", "No self-trapped electron was found. From the likeliest starting structure it spread too far to count as localised in both functionals, even when the forces that it exerts on the atoms were artificially increased. So the trapping energy is given as 0. A large polaron, wider than the cell, isn't ruled out.", "The remaining notes are on the crystal's structure and ground state.", "An estimate puts this formula's other structure higher. It rests on a stored DFT result in our DFT code's r²SCAN+rVV10, shifted by a fit to the scale of our DFT code's r²SCAN. Only the shift depends on a structure that a learned potential relaxed."]}, "run_times": {"this_property": ["Our DFT code, r²SCAN single point (10 atoms, 98 k-points): 3 s on 4 vCPUs (AMD EPYC 9R45).", "Our DFT code, r²SCAN DFPT Γ-point phonons, permittivity and Born charges with their ground state (10 atoms, 98 k-points, further k-points of its own for the field's response): 20 s on 4 vCPUs (AMD EPYC 9R45).", "pydefect, finite-size charge corrections, 2 runs: 2 s each on 4 vCPUs (Intel Xeon)."]}}